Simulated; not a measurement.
{"formula": "Nb4MnRu5", "space_group": "C2/m", "property": "magnetocrystalline anisotropy and orbital moments", "method": {"name": "r²SCAN with spin–orbit coupling, in the projected form, by second variation, summed by tetrahedra", "program": "dft", "known_error": "On 20 ferromagnetic metals in our tests, given their measured structures and orders, it had the measured easy direction for 16 and the anisotropy constant within a factor of two for 10, but another order can reverse its sign. r²SCAN has no unique form for spins that can tilt. On 60 random magnets with small cells, in the DFT code but with smearing, older PAW data and coarser k-meshes, the spin–orbit part in its multicollinear form, which we trust less, differed from the projected form's by a median of 21%, and had the other sign for 6. In the projected form, second variation came within 10% of self-consistent runs for 56 of the 58 of those that had both."}, "notes": ["The anisotropy field is 2K/M, the magnetic hardness is √(K/μ₀M²), and the bound on the energy product is for a coercivity as large as that field.", "The anisotropy is for 0 K, and includes the dipolar energy. We haven't tested the orbital moments against measurements.", "An element's sites are numbered as they come in the structure.", "The remaining notes are on the crystal's structure and ground state.", "r²SCAN can give a metal moments that are too large, or that the real one lacks, and can choose the wrong order."], "structure": {"cell": {"a": 14.532, "b": 4.295, "c": 5.349, "beta": 112.72}, "sites": [["Nb", "4i", 0.1979, 0, 0.2668], ["Nb", "4i", 0.4155, 0, 0.1827], ["Mn", "2a", 0, 0, 0], ["Ru", "2c", 0, 0, 0.5], ["Ru", "4i", 0.2025, 0, 0.7889], ["Ru", "4i", 0.3841, 0, 0.636]], "relaxed_in": "r²SCAN", "starting_structure": "a calculated one from the Alexandria database"}, "values": {"anisotropy_constant_MJ_per_m3": 0.28, "anisotropy_energy_meV_per_magnetic_atom": 0.27, "easy_axis": "[0.78 0 1]", "hard_axis": "[−0.04 0 1]", "direction_is_clear_of_the_k_point_error": true, "anisotropy_field_T": 3.3, "magnetic_hardness_parameter": 2.8, "bound_on_the_energy_product_kJ_per_m3": 9, "spin_magnetisation_T": 0.21, "orbital_moments_μB": {"spins along [0.78 0 1]": {"Nb1": -0.004, "Nb2": -0.009, "Mn": 0.022, "Ru1": 0.008, "Ru2": 0.003, "Ru3": 0.007}, "spins along b": {"Nb1": -0.005, "Nb2": -0.005, "Mn": 0.022, "Ru1": 0.005, "Ru2": 0.006, "Ru3": 0.002}}}, "ground_state": {"method": "r²SCAN", "program": "dft", "energy_above_hull_meV_per_atom": 95, "magnetic_order": "ferromagnetic"}, "notes_on_the_results": {"notes": ["Spin–orbit coupling is added to the collinear state by second variation. In r²SCAN the spin moments within atomic spheres are Nb1 −0.13, Nb2 −0.15, Mn 3.18, Ru1 0.19, Ru2 0.07, Ru3 0.05 μB.", "The easiest direction is [0.78 0 1]. Spins along b cost 0.273 meV per magnetic atom more, and along [−0.04 0 1], the hardest, 0.644. The barrier between the first two is K = 0.284 MJ/m³, to within about 0.020 from the k-points and how they are summed.", "In meV per magnetic atom, the energy along b less that along [0.78 0 1] is made of +0.302 from spin–orbit coupling in second variation with smearing, −0.013 from removing the smearing and −0.016 from the dipolar fields between the atoms (without a sample's shape). Half the change in each element's spin–orbit energy is Nb +0.087, Mn +0.158, Ru +0.042. That splits what two elements cause together equally between them, and would add up to the first part if second order were exact.", "Orbital moments are means over a site's atoms, projected on orthogonalised (Löwdin) atomic orbitals, in second variation, and positive where parallel to the atom's spin.", "The dipolar part is summed over the spin density of the run without spin–orbit coupling. It leaves out each atom's field on itself, taking an atom to be all the points that lie nearest to it. With touching spheres as the atoms, it would be −0.017 meV per magnetic atom, in place of −0.016.", "In its projected form, r²SCAN sees the spin density only along the direction that is being tested, so a tilt of the spins away from that direction has no exchange field.", "The finest k-mesh has 1,944 points. The directions' energies are summed on it by tetrahedra, which have no smearing but converge more slowly with the k-mesh. The density, the spin and orbital moments and the elements' shares have a Gaussian smearing of 0.1 eV. The PAW data and the cutoff, of 528 eV, are the defaults of the DFT code."]}, "run_times": {"this_property": ["r²SCAN single point (10 atoms, 243 k-points, spin-polarised): 49 s on 4 vCPUs (Intel Xeon).", "NumPy and SciPy, dipolar sum over the spin density: 8 s on 4 vCPUs (Intel Xeon).", "r²SCAN single point with force-theorem magnetic anisotropy, continued from the converged state (10 atoms, 243 k-points, 1,944-point k-mesh for the non-self-consistent bands, spin-polarised): 9.6 min on 4 vCPUs (Intel Xeon).", "Together these used 42 vCPU-minutes."]}}